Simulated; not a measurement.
{"formula": "PuTe2Se", "space_group": "Cmcm", "property": "magnetic ground state among collinear orders", "method": {"name": "r²SCAN+rVV10", "program": "dft", "known_error": "On compounds of Ce, Yb and the actinides in our tests, it told rightly whether a magnet has a net moment or is an antiferromagnet in 29 of 41, and gave moments to 30 of 43 that have no magnetic order."}, "notes": ["The moments are spins alone, and a site's is that within a sphere whose radius is about 0.4 of its atom's shortest bond.", "A label such as Te1 counts that element's sites, in the structure's order.", "The values with spin–orbit coupling rest on a further run, with no atom moved and the spins started along c. All the others leave it out. A small change in an actinide's spin doesn't show that the coupling matters little.", "A partly filled 5f shell has several states in r²SCAN, and a calculation can end in one that is up to 0.1 eV per atom above the lowest, with another gap and another ranking of the magnetic orders. In our tests, r²SCAN's volumes for metals with moments on plutonium ran from 6% too small to 10% too large.", "The moments on plutonium are the spins alone, without the orbital moment, which opposes the spin and is usually as large or larger. The real moments on plutonium, and their order, may be quite different, and in many such metals they vanish. With five 5f electrons plutonium's real moment is about 1 μB at most, and with six it is zero, so a larger spin here doesn't mean a larger real moment.", "DFT can miss strong correlation in the 5f bands of plutonium, so the real states at the Fermi level may be quite different.", "r²SCAN+rVV10 can give a metal moments that are too large, or that the real one lacks, and can choose the wrong order."], "caution": "Some of these results are doubtful; see the notes after them.", "structure": {"cell": {"a": 4.25, "b": 24.899, "c": 4.28}, "sites": [["Pu", "4c", 0, 0.1786, 0.25], ["Te", "4c", 0, 0.5749, 0.25], ["Te", "4c", 0, 0.9252, 0.25], ["Se", "4c", 0, 0.2967, 0.25]], "relaxed_in": "r²SCAN+rVV10", "starting_structure": "a calculated one from the Alexandria database"}, "values": {"magnetic_order": "antiferromagnetic", "kind_of_order_is_decided_in_this_method": true, "net_moment_μB_per_formula_unit": 0.0, "site_moments_μB": {"Pu": [4.85, -4.85], "Te1": [0.07, -0.07], "Te2": [0.07, -0.07], "Se": [0.05, -0.05]}, "with_spin_orbit": {"sizes_of_spin_moments_μB": {"Pu": 4.66}}, "without_it_on_the_same_k_points": {"sizes_of_spin_moments_μB": {"Pu": 4.86}}, "list_of_orders": [{"order": "spins opposed in none of the Pu–Pu pairs at 4.26 Å, all at 4.67 Å, none at 6.02 Å and none at 9.22 Å", "energy_meV_per_magnetic_atom": -3.7}, {"order": "the ground state's order (spins opposed in none of the Pu–Pu pairs at 4.26 Å, all at 4.67 Å, none at 6.02 Å and all at 9.22 Å)", "energy_meV_per_magnetic_atom": -3.6}, {"order": "parallel spins", "energy_meV_per_magnetic_atom": 0}, {"order": "spins opposed in none of the Pu–Pu pairs at 4.26 Å, none at 4.67 Å, none at 6.02 Å and all at 9.22 Å", "energy_meV_per_magnetic_atom": 0.1}, {"order": "spins opposed in half of the Pu–Pu pairs at 4.26 Å, half at 4.67 Å, all at 6.02 Å and half at 9.22 Å", "energy_meV_per_magnetic_atom": 8.8}]}, "ground_state": {"method": "r²SCAN+rVV10", "program": "dft", "energy_above_hull_meV_per_atom": 0}, "notes_on_the_results": {"notes": ["By their coarse meshes of k-points, the list's energies can be several meV off.", "Spins are parallel out to 4.28 Å, and opposed in all of the Pu–Pu pairs at 4.66 Å and in none at 6.03 Å. The spins form alternating (010) layers, 3.6 to 8.9 Å apart. The pairs that Se bridges at over 140° are Pu–Se–Pu at 6.03 Å (157°), all parallel.", "This is the lowest state found from nine collinear starts. The list's distances and energies, per Pu, are from rougher runs with fewer k-points, on the structure relaxed from parallel spins. With the two compared states relaxed and with the full k-points, this state lies 5.2 meV per Pu below parallel spins. The order that is lowest in the list has no final run to set against this one, so the pattern of the opposed spins is in doubt. The list leaves out further states, from +8.9 up."]}}